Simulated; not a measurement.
{"compound": "C12H28O4Si", "formula": "C12H28O4Si", "g_per_mol": 264.4, "smiles": "CC(C)O[Si](OC(C)C)(OC(C)C)OC(C)C", "crystal": "The start is a measured structure (at 150 K, Norbert W. Mitzel et al., 1997, doi:10.1021/ja9640004; COD 4116968). As it's used here, it's in I4_1/a and is made of molecules, with 2 C12H28O4Si in a primitive cell.", "method": "Plane-wave PAW DFT in VASP 6.6.1, at 520 eV, without spin–orbit coupling. rev-vdW-DF2 relaxed the crystal, with its cell and in its starting symmetry unless a mode at Γ proved clearly unstable, and the free molecule. r²SCAN-D4, r²SCAN+rVV10 and, in all but the dearest crystals, PBE0-D4 are single points on those structures. The compound is taken to stay this crystal and to evaporate whole: melting, other crystal forms, the loss of a ligand and decomposition weren't calculated, so a value doesn't show that it can be sublimed. Each molecule is in a cube that keeps it over 9 Å from its images, with a dipole correction. The crystal's k-mesh is 2×2×2 for its energies, in a primitive cell of 8.0×8.0×13.4 Å. PBE0's exact exchange is cut off at 7 Å in both phases. No larger or smaller molecule was tried in the vapour. Every method shares rev-vdW-DF2's harmonic vibrations. The crystal has no thermal expansion or disorder, which overstates the entropy of sublimation and the pressure. The gas is ideal, with one conformer and any mirror image. Above its melting point the real pressure is the liquid's, which is lower. The vibrations come from finite differences, of 0.015 Å in the gas and 0.015 Å in the crystal, in a cell of 360 atoms at one k-point, with Phonopy and no dipole–dipole correction. Imaginary modes count as real, and none as under 8 cm⁻¹. By our own approximation, each group that can turn has a weak further spring, so that its entropy tends to a free rotor's and doesn't grow without limit.", "known_errors": ["In a check against measurements, rev-vdW-DF2 met our marks for enthalpies and temperatures, but missed our mark for changes between like compounds. They're mostly halides, carbonyls, cyclopentadienyls and β-diketonates, with no amide or alkoxide. Some vibrations, single points and gases' shapes were redone after its first scores.", "On 69 measured crystals the enthalpy's mean error was 13% in rev-vdW-DF2, 13% in r²SCAN-D4, 19% in r²SCAN+rVV10 and 11% in PBE0-D4, with biases of +8%, +3%, +17% and +3%. Part of that is the measurements', as two of one compound differ by 13% on average, in the 39 that have several. In rev-vdW-DF2 the change between 92 like pairs was off by 14 kJ/mol (81% of its mean size), with the right sign in 40 of the 53 changes of 10 kJ/mol or more.", "On 29, the kelvins at which a measured pressure is reached were off by 8%, 12%, 8% and 12%, in that order of methods, and the pressures by a mean 1.0, 1.6, 1.0 and 1.7 powers of ten. For the 16 metal-organics, hypothetical packings included, log10 of the calculated pressure over the measured one averaged +1.2, +1.9, +0.1 and +2.4, and 9 M(acac)3's entropies of sublimation were 12 to 20% too high, which r²SCAN+rVV10's high enthalpies offset.", "Hypothetical packings were off by 24% in 25 enthalpies and 15% in 6 temperatures, in rev-vdW-DF2. The worst temperature, ZrBr4's, was off by -44%.", "A second DFT program, our DFT code, repeated 44 early crystals' static energies on the same structures. It differed by a mean 1.5% in r²SCAN+rVV10, but was always lower in rev-vdW-DF2: by 4 to 7% for compounds with carbon, and by up to 18% for halides.", "In small crystals, 680 eV (six tested) or finer grids (five) moved the static energies by 0.6% at most. Another 3 Å on the least vacuum and the mesh's least repeat (eleven) moved them by up to 0.3%, or 2% in SbI3. A larger cell for the vibrations moved six crystals' entropies by up to 1.6%, and their lowest optical modes by up to 7%, but in 39 whose first cell had forces of over 0.04 eV/Å it moved the entropy by up to 6%, and in 17 of those a low mode by 10 to 58%. ", "For a random 30 early molecules of over 35 atoms, a longer search of the gas's shapes, from another seed, gained at most 0.6 kJ/mol (0.3% of the static energy). "], "spin": {"net_unpaired_electrons": "0", "about": "No other spin of the crystal's own molecule was calculated."}, "sublimation": [{"change": "C12H28O4Si, crystal → C12H28O4Si, gas", "static_energy_kJ_per_mol": {"rev-vdW-DF2": 107.9, "r²SCAN-D4": 95.6, "r²SCAN+rVV10": 110.1, "PBE0-D4": 90.9, "range": "19.2 kJ/mol, 19% of their mean size"}, "enthalpy_at_298_K_kJ_per_mol": {"rev-vdW-DF2": 103.3, "r²SCAN-D4": 91.1, "r²SCAN+rVV10": 105.6, "PBE0-D4": 86.4, "range": "19.2 kJ/mol, 20% of their mean size"}, "entropy_at_298_K_and_1_bar_J_per_mol_K": 267, "zero_point_change_kJ_per_mol": -4.9}], "vapour_pressure_over_the_crystal": {"°C": [0, 25, 50, 100], "log10_Pa": {"r²SCAN-D4": [1.5, 3.0, 4.2, 6.2], "r²SCAN+rVV10": [-1.2, 0.5, 1.9, 4.2], "PBE0-D4": [2.5, 3.8, 5.0, 6.9]}, "K_at_which_it_is_133_Pa_(1_Torr)": {"rev-vdW-DF2": 320, "r²SCAN-D4": 283, "r²SCAN+rVV10": 327, "PBE0-D4": 268, "range": "59 K, 20% of their mean size"}}, "parts_of_the_first_static_energy_kJ_per_mol": {"parting_the_rigid_molecules_in_rev-vdW-DF2": 113.4, "their_relaxing_in_the_gas_in_rev-vdW-DF2": -5.5, "the_D4_term_of_r²SCAN-D4": 64.7, "the_D4_term_of_PBE0-D4": 105.4}, "in_rev-vdW-DF2": {"mean_bonds_Å": {"measured": {"Si–O": 1.615}, "relaxed_crystal": {"Si–O": 1.641}, "gas": {"Si–O": 1.64}}, "crystal": {"density_g_per_cm3": 1.14, "short_contacts_between_molecules_Å": {"H···H": 2.34, "C···H": 2.91, "O···H": 2.67}, "lowest_optical_modes_at_Γ_cm-1": "36 36 48 48 52 52 59 60 67 69 76 80", "space_group": "I4_1/a", "hall_symbol": "I 4bw -1bw", "cell_Å_and_degrees": [7.972, 7.972, 24.241, 90.0, 90.0, 90.0], "fractional_sites": "Si 0.5000 0.0000 0.2500; O 0.5292 0.8280 0.2859; C 0.6608 0.7769 0.3739; C 0.7416 0.6143 0.2880; C 0.6869 0.7820 0.3118; H 0.5694 0.6782 0.3845; H 0.6119 0.8980 0.3889; H 0.7792 0.7509 0.3957; H 0.8621 0.5746 0.3060; H 0.7575 0.6237 0.2430; H 0.6474 0.5166 0.2968; H 0.7821 0.8781 0.3014"}, "gas": {"C12H28O4Si": {"search": "The learned potential OrbMol-v2 relaxed 40 shaken starts, with any groups turned, and no other isomer tried. DFT relaxed the shape that it has in the crystal's start, and the potential's lowest. They ended within 0.3 kJ/mol.", "dipole_D": 0.0, "symmetry_within_0.3_Å": {"symmetry_number": 2}, "lowest_modes_cm-1": "20 21 21 28 37 37 44 44 52 108 108 126", "structure_Å": "Si 0.000 0.000 0.000; O 1.488 0.688 -0.014; O -1.227 1.082 -0.106; O -0.098 -0.983 -1.309; O -0.163 -0.788 1.429; C 2.653 2.677 -0.676; C 2.997 0.476 -1.890; C -1.759 3.391 0.264; C -2.697 1.562 1.752; C -0.935 -3.114 -2.023; C -1.984 -0.945 -2.820; C 1.684 -1.093 2.958; C 0.041 -2.955 2.436; C 2.016 1.388 -1.170; C -1.509 2.050 0.936; C -1.315 -1.684 -1.671; C 0.808 -1.754 1.905; H 3.468 2.448 0.028; H 1.912 3.303 -0.157; H 3.068 3.253 -1.518; H 3.415 0.979 -2.777; H 2.494 -0.446 -2.214; H 3.826 0.209 -1.216; H -1.975 4.168 1.014; H -2.619 3.315 -0.419; H -0.880 3.703 -0.319; H -2.935 2.276 2.556; H -2.473 0.585 2.204; H -3.581 1.458 1.103; H -0.233 -3.118 -2.872; H -0.449 -3.608 -1.169; H -1.827 -3.695 -2.303; H -2.915 -1.453 -3.118; H -2.225 0.085 -2.522; H -1.309 -0.913 -3.690; H 2.436 -1.802 3.339; H 2.205 -0.224 2.531; H 1.064 -0.754 3.803; H -0.583 -3.397 1.645; H 0.734 -3.725 2.807; H -0.616 -2.645 3.263; H 1.178 1.633 -1.852; H -0.623 2.133 1.596; H -1.996 -1.693 -0.797; H 1.441 -2.073 1.053"}}}, "run_times": ["r²SCAN single point on a molecule, to choose its spin, in VASP (45 atoms): 57 s on 16 vCPUs (AMD EPYC).", "rev-vdW-DF2 relaxation of a crystal and its cell in VASP (90 atoms): 516 s on 16 vCPUs (AMD EPYC).", "rev-vdW-DF2 force constants of a crystal by finite differences in VASP, 6 runs (360 atoms): 1,652 to 9,595 s each on 32 vCPUs (AMD EPYC, Intel Xeon).", "phonons and free energies from the force constants, in Phonopy (90 atoms): 6 s on 4 vCPUs (AMD EPYC).", "single points on a crystal, up to r²SCAN+rVV10, in VASP (90 atoms): 274 s on 16 vCPUs (AMD EPYC).", "single points on a crystal, up to PBE0, in VASP (90 atoms): 2,475 s on 16 vCPUs (AMD EPYC).", "rev-vdW-DF2 single point on a molecule in its crystal's shape, in VASP (45 atoms): 108 s on 16 vCPUs (AMD EPYC).", "a search of a molecule's shapes, with the learned potential OrbMol-v2 (45 atoms): 198 s on 8 vCPUs (AMD EPYC).", "rev-vdW-DF2 relaxation of a molecule in VASP, 2 runs (45 atoms): 332 to 663 s each on 16 vCPUs (AMD EPYC).", "rev-vdW-DF2 force constants of a molecule by finite differences in VASP, 2 runs (45 atoms): 1,662 to 1,667 s each on 16 vCPUs (AMD EPYC).", "single points on a molecule, up to r²SCAN+rVV10, in VASP (45 atoms): 247 s on 16 vCPUs (AMD EPYC).", "single points on a molecule, up to PBE0, in VASP (45 atoms): 1,108 s on 16 vCPUs (Intel Xeon)."]}